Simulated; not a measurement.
{"formula": "Ni2AgZn3", "space_group": "P4/mmm", "property": "relaxed structure and formation energy", "method": {"name": "r²SCAN", "program": "dft", "known_error": "On alloys and other crystals with few anions or none in our tests, it missed measured formation enthalpies by 0.05 eV per atom and volumes by 1.5% on average. Its competing phases and elements may have used any of our builds. Put on one zero, their energies agreed within 0.13 meV per atom in nine of ten, but about one magnetic run in fifty ended in another state."}, "notes": ["A learned potential took the relaxation's first steps, and DFT finished it. No distortion of lower symmetry was looked for, except any that an order of spins or orbitals brings, so the crystal may be unstable against one.", "The hull is built from a list of measured and predicted phases of these elements, in the same method. Most of those were relaxed by a learned potential and then loosely by DFT, which in a few left the potential's cell as it was.", "In our tests the cohesive energies of 22 transition metals missed by 0.4 eV per atom on average, and a compound carries its elements' errors in proportion.", "The states at the Fermi level are averaged over about 0.1 eV.", "A label such as Zn1 counts that element's sites, in the structure's order.", "The formation energy is relative to ferromagnetic fcc Ni, fcc Ag and hcp Zn.", "Our list of phases has no other structure of this formula, so none was compared."], "structure": {"cell": {"a": 2.736, "c": 10.342}, "sites": [["Ni", "2g", 0, 0, 0.3493], ["Ag", "1a", 0, 0, 0], ["Zn", "1d", 0.5, 0.5, 0.5], ["Zn", "2h", 0.5, 0.5, 0.1988]], "relaxed_in": "r²SCAN", "before_relaxation": {"source": "a calculated one from the Alexandria database", "space_group": "P4/mmm", "cell": {"a": 2.826, "c": 10.146}, "sites": [["Ni", "2g", 0, 0, 0.3497], ["Ag", "1a", 0, 0, 0], ["Zn", "1d", 0.5, 0.5, 0.5], ["Zn", "2h", 0.5, 0.5, 0.1995]]}}, "values": {"formation_energy_eV_per_atom": -0.176, "energy_above_hull_meV_per_atom": 19, "cohesive_energy_eV_per_atom": 2.94, "band_gap_eV": 0.0, "states_at_fermi_level_per_eV_per_atom": 0.34, "unenhanced_sommerfeld_coefficient_mJ_per_K2_per_mol_of_atoms": 0.79, "density_g_per_cm3": 9.04, "volume_Å3_per_atom": 12.91, "magnetic_order": "none", "dimensions_of_bonding": 3, "is_polar": false, "nearest_neighbours_Å": {"Ni–Zn": 2.48, "Ag–Ag": 2.74}, "neighbours": {"Ni": "8 Zn at 2.48 Å and 4 Ni at 2.74 Å", "Ag": "4 Ag at 2.74 Å and 8 Zn at 2.82 Å [cuboctahedron]", "Zn1": "8 Ni at 2.48 Å and 4 Zn at 2.74 Å", "Zn2": "4 Ni at 2.48 Å, 4 Zn at 2.74 Å and 4 Ag at 2.82 Å"}, "shortest_distances_of_other_pairs_Å": {"Ni–Ag": 3.61}, "lowest_mixture_of_other_formulas": [{"formula": "NiZn", "space_group": "P4/mmm", "share_of_atoms": 0.522, "formation_energy_eV_per_atom": -0.254, "structure_is_from": "the Materials Project"}, {"formula": "Ni16Zn53", "space_group": "Cmce", "share_of_atoms": 0.311, "formation_energy_eV_per_atom": -0.201, "structure_is_from": "the Materials Project"}, {"formula": "Ag", "share_of_atoms": 0.167}], "energy_above_that_mixture_meV_per_atom": 19}, "notes_on_the_results": {"notes": ["No lower state came from starting with parallel or opposed spins."]}, "run_times": {"relaxation_and_ground_state": ["The learned potential PET-OMat, first guess at the structure, which DFT may not use (6 atoms): 8 s on 4 vCPUs (Intel Xeon).", "r²SCAN single point, 12 runs: from 7 s (6 atoms, 128 k-points, spin-polarised) to 32 s (12 atoms, 200 k-points, spin-polarised, light settings) on 4 vCPUs (AMD EPYC), summing to 2.7 min.", "r²SCAN relaxation (6 atoms, 484 k-points, 6 steps): 12 s on 4 vCPUs (AMD EPYC).", "r²SCAN relaxation (6 atoms, 1,176 k-points, 5 steps): 9 s on 16 vCPUs (AMD EPYC).", "r²SCAN single point with band energies (6 atoms, 588 k-points, bands at 255 k-points): 15 s on 4 vCPUs (AMD EPYC).", "Together these used 15 vCPU-minutes."]}}